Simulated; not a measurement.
{"formula": "CsMnInTe3", "space_group": "C2/c", "property": "magnetic ordering temperature, exchange couplings and magnons", "method": {"name": "r²SCAN linear response, with a classical Monte Carlo", "program": "The DFT code and UppASD 6.0.2", "known_error": "On insulators it came within a fifth of the measured ordering temperature for 10 of 16 in our first test, but within a quarter for only 3 of 11 in a second, where it gave 0.5 to 5 times the measured one."}, "notes": ["The spins are turned slightly, with all the electrons free to relax, and the energy is mapped on E = −Σ J e·e over pairs of unit vectors, so a positive J favours parallel spins.", "The magnons are from linear spin-wave theory without anisotropy.", "The response is on a k-mesh of 15 points, with 492 empty bands and a smearing of 0.05 eV.", "The Curie–Weiss temperature is much rougher than an ordering temperature, and can have the wrong sign where couplings compete.", "A coupling's neighbours are the number of such pairs that an atom of its first site has, on average.", "With the same couplings, quantum spins S would have mean-field and Curie–Weiss temperatures (S + 1)/S times as large as these classical ones.", "For Cr, Mn, Fe and Ni, r²SCAN's couplings are about 1.1 to 1.7 times too strong (judging by Alaei et al., arXiv:2504.15764). Classical spins order too low, which partly hides that in the temperature.", "An element's sites are numbered as they come in the structure.", "The values leave out spin–orbit coupling.", "The remaining notes are on the crystal's structure and ground state.", "Without a U, the gap in r²SCAN+rVV10 of a compound with moments on an open d shell can be several times too narrow.", "With spin–orbit coupling a gap in r²SCAN+rVV10 is usually too narrow, so it needn't be nearer the real one than the gap without.", "r²SCAN+rVV10 can choose the wrong magnetic order, or give one to a crystal that really has none."], "caution": "Some of these results are doubtful; see the notes after them.", "structure": {"cell": {"a": 12.407, "b": 12.407, "c": 24.315, "beta": 97.33}, "sites": [["Cs", "8f", 0.0823, 0.1874, 0.0793], ["Cs", "8f", 0.1678, 0.4374, 0.4209], ["Mn", "4e", 0, 0.0615, 0.25], ["Mn", "4e", 0, 0.5634, 0.25], ["Mn", "8f", 0.249, 0.1876, 0.75], ["In", "8f", 0.0316, 0.1875, 0.8765], ["In", "8f", 0.2182, 0.4375, 0.6229], ["Te", "8f", 0.075, 0.3123, 0.5509], ["Te", "8f", 0.0984, 0.4274, 0.1838], ["Te", "8f", 0.1189, 0.0522, 0.684], ["Te", "8f", 0.1315, 0.1975, 0.3162], ["Te", "8f", 0.1519, 0.323, 0.816], ["Te", "8f", 0.1745, 0.0628, 0.9491]], "relaxed_in": "r²SCAN+rVV10", "starting_structure": "a measured one from the Crystallography Open Database"}, "values": {"neel_temperature_K": 94, "mean_field_temperature_K": 230, "curie_weiss_temperature_K": -241, "model_keeps_the_order": true, "magnon_bandwidth_meV": 24, "fastest_magnon_speed_km_per_s": 11, "slowest_magnon_speed_km_per_s": 0.07, "mean_spins_with_what_they_induce_μB": {"Mn1": 4.87, "Mn2": 4.87, "Mn3": 4.87}, "chief_couplings": [{"pair": "Mn1–Mn3", "distance_Å": 4.37, "neighbours": 2, "spins": "opposed", "J_meV": -16.5}, {"pair": "Mn1–Mn3", "distance_Å": 4.4, "neighbours": 2, "spins": "opposed", "J_meV": -13.9}, {"pair": "Mn2–Mn3", "distance_Å": 4.37, "neighbours": 2, "spins": "opposed", "J_meV": -16.5}, {"pair": "Mn2–Mn3", "distance_Å": 4.4, "neighbours": 2, "spins": "opposed", "J_meV": -13.9}]}, "ground_state": {"method": "r²SCAN+rVV10", "program": "dft", "energy_above_hull_meV_per_atom": 3, "magnetic_order": "antiferromagnetic"}, "notes_on_the_results": {"notes": ["In this calculation it is an insulator.", "All of one atom's couplings add up to: Mn1 +59.5, Mn2 +59.4, Mn3 +59.5 meV. In such a sum each counts as positive where it favours this order. The model fades them out between 7 and 14 Å, and each sum is of the faded ones, though the chief couplings are given whole. In the model, parallel spins lie 61 meV per spin above this order, with the structure held.", "In the model this order is stable against every small turn, so no spiral, canting or other order lies lower.", "In one direction its order has next to no stiffness, since its layers or chains are hardly coupled or since couplings cancel, and a lone layer or chain of such spins never quite orders. So the Monte Carlo's figure is only an estimate: the temperature at which the order spreads across the finite sample that was simulated, or across one of its layers. Whether and where the real crystal orders would depend on its anisotropy and on quantum fluctuations, which are left out.", "The remaining notes are on the crystal's structure and ground state.", "The ground state's band edges weren't searched for again with spin–orbit coupling, so its gap with that may be too wide."]}, "run_times": {"this_property": ["r²SCAN single point (48 atoms, 9 k-points, spin-polarised, light settings): 20 s on 16 vCPUs (AMD EPYC).", "r²SCAN single point with exchange couplings (48 atoms, 15 k-points, spin-polarised): 29 min on 32 vCPUs (Intel Xeon).", "UppASD, classical Heisenberg Monte Carlo temperature scan with the model's ground state and spin waves (8 spins and 208 couplings per cell, supercells of some thousands of spins): 43 s on 16 vCPUs (Intel Xeon).", "Together these used 16 vCPU-hours."]}}